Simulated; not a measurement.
{"formula": "Ba3Al(BO3)3", "space_group": "R-3", "property": "point defect", "of": {"defect": "interstitial H"}, "method": {"name": "HSE06 supercell at one k-point, with the atoms held where r²SCAN left them after a search in PBEsol, and corrected for its size", "program": "VASP 6.6.1, with our DFT code for the band gap and the permittivities, and pydefect 0.10.1 for the correction", "known_error": "Hydrogen's levels were 0.09 eV from measured ones on average in eight semiconductors, though in wide gaps it came out deep where a shallow state is also seen."}, "notes": ["Charges from +1 to −1 were calculated, in a supercell of 128 atoms whose images lie 12.6 Å apart. There, at one mean-value k-point, away from Γ, VASP relaxed eleven defect structures with PBEsol, and then, with r²SCAN, the best at each charge that the defect held. A relaxation stops, often at its first step in the second functional, once it is predicted to gain under 4 meV more in the first or 8 meV in the second, and that gain is counted. One that runs out of steps may have up to 50 meV left. The size correction (after Kumagai and Oba) uses a static permittivity of 10.1 to 10.5 by axis.", "Only its likeliest places were calculated, so a lower one may have been missed. Only the nearest neighbours are listed, so longer bonds may be left out.", "The remaining notes are on the crystal's structure and ground state.", "The gap in r²SCAN is typically 20 to 30% too narrow, by our tests."], "caution": "Some of these results are doubtful; see the notes after them.", "structure": {"cell": {"a": 12.593, "c": 9.005}, "sites": [["Ba", "18f", 0.0377, 0.4717, 0.3012], ["Al", "3a", 0, 0, 0], ["Al", "3b", 0, 0, 0.5], ["B", "18f", 0.051, 0.173, 0.2333], ["O", "18f", 0.0153, 0.2562, 0.1935], ["O", "18f", 0.0268, 0.8914, 0.1315], ["O", "18f", 0.044, 0.1422, 0.3821]], "relaxed_in": "r²SCAN", "starting_structure": "a guess, made by putting other elements into another crystal's structure, and relaxing or resizing it with learned potentials"}, "values": {"host_band_gap_eV": 6.34, "stable_charges": [1, -1], "transition_levels": [{"charges": "+1/-1", "above_valence_band_eV": 3.49, "below_conduction_band_eV": 2.85}]}, "ground_state": {"method": "r²SCAN", "program": "our DFT code", "energy_above_hull_meV_per_atom": 2, "magnetic_order": "none"}, "notes_on_the_results": {"notes": ["VASP then ran HSE06 on three of the defect's structures and on the perfect cell, with the atoms held. Those are the states that were stable in r²SCAN or might become so, and the hybrid hasn't tested any other charge. The valence-band top is the perfect cell's highest level, moved by r²SCAN's step from its k-point to the true top, and the gap of 6.3 eV is HSE06's by our DFT code.", "As the Fermi level rises through the gap, the defect's charge goes from +1 to −1. (+1/−1) lies 3.49 eV above the valence-band top and 2.85 eV below the conduction-band bottom. It takes more than one electron at once (negative U), and there the charge 0 lies 1.35 eV higher.", "Counting from the valence-band top, the study from r²SCAN's energies, in the same gap, has (+1/−1) at 3.46 eV.", "At a charge of +1, it has 1 O at 1.01 Å. At a charge of −1, it has 1 B at 1.30 Å.", "HSE06 often makes so wide a gap too narrow, by a few tenths of an eV or, in the widest, by over 2 eV, so levels may lie further from one edge or both than is given, and one just inside the true gap may be missed."]}, "run_times": {"this_property": ["Our DFT code, r²SCAN single point (32 atoms, 3×3×3 k-mesh): 16 s on 4 vCPUs (AMD EPYC).", "Our DFT code, HSE06 single point with band energies (32 atoms, 3×3×3 k-mesh, bands at 1 k-point): 84 s on 16 vCPUs (AMD EPYC).", "Our DFT code, r²SCAN single point with band energies (32 atoms, 54 k-points, bands at 4 k-points): 10 s on 16 vCPUs (AMD EPYC).", "Our DFT code, r²SCAN DFPT Γ-point phonons, permittivity and Born charges with their ground state (32 atoms, 3×3×3 k-mesh, further k-points of its own for the field's response): 43 s on 16 vCPUs (AMD EPYC).", "pydefect, finite-size charge corrections, 14 runs: 2 to 3 s each on 4 vCPUs, summing to 38 s.", "Its runs, timed or not, include those on the perfect crystal, and the semilocal search for the defect's structures."]}}